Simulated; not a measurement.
{"formula": "Na6Si3OS8", "space_group": "P2_1/c", "property": "relaxed structure and ground state", "method": {"name": "BLYP", "program": "dft", "in_general": "The crystal is relaxed with density functional theory in a plane-wave PAW code, using BLYP, a GGA functional, with spin. DFT starts from a learned potential's guess (PET-MAD or PET-OMat) where that lies near the starting structure, and from the starting structure too where the guess goes far. A few collinear magnetic orders are tried wherever a moment survives, and the relaxation keeps the starting symmetry unless such an order lowers it. All this is at 0 K, for perfectly ordered crystals, without zero-point energy, spin–orbit coupling, a Hubbard U or long-range dispersion forces."}, "values": {"volume_Å3_per_atom": 24.11, "density_g_per_cm3": 1.89, "formation_energy_eV_per_atom": -1.272, "band_gap_eV": 3.13, "least_direct_gap_eV": 3.23, "magnetic_order": "none"}, "structure": {"cell": {"a": 6.983, "b": 14.73, "c": 17.983, "beta": 110.2}, "sites": [["Na", "4e", 0.0197, 0.0823, 0.0776], ["Na", "4e", 0.0768, 0.6592, 0.8688], ["Na", "4e", 0.0884, 0.178, 0.311], ["Na", "4e", 0.2607, 0.0622, 0.5197], ["Na", "4e", 0.3551, 0.4923, 0.2927], ["Na", "4e", 0.4675, 0.1819, 0.9839], ["Si", "4e", 0.1703, 0.6534, 0.6496], ["Si", "4e", 0.2952, 0.64, 0.1233], ["Si", "4e", 0.5082, 0.2296, 0.1801], ["O", "4e", 0.178, 0.7368, 0.1278], ["S", "4e", 0.0878, 0.535, 0.1256], ["S", "4e", 0.1228, 0.1317, 0.8451], ["S", "4e", 0.2368, 0.2482, 0.0826], ["S", "4e", 0.2462, 0.6682, 0.3458], ["S", "4e", 0.2707, 0.5677, 0.5761], ["S", "4e", 0.4319, 0.1401, 0.2655], ["S", "4e", 0.4023, 0.6315, 0.0276], ["S", "4e", 0.4017, 0.6347, 0.7706]], "relaxed_in": "BLYP", "starting_structure": "a measured one from the Crystallography Open Database", "before_relaxation": {"space_group": "P2_1/c", "cell": {"a": 6.801, "b": 14.341, "c": 17.514, "beta": 112.29}, "sites": [["Na", "4e", 0.0116, 0.0765, 0.0881], ["Na", "4e", 0.0699, 0.6512, 0.8616], ["Na", "4e", 0.1075, 0.186, 0.327], ["Na", "4e", 0.2742, 0.0625, 0.5278], ["Na", "4e", 0.3455, 0.5009, 0.2918], ["Na", "4e", 0.4573, 0.1704, 0.9873], ["Si", "4e", 0.1939, 0.6462, 0.6509], ["Si", "4e", 0.3045, 0.6436, 0.1243], ["Si", "4e", 0.4916, 0.2331, 0.1772], ["O", "4e", 0.186, 0.7423, 0.1277], ["S", "4e", 0.0889, 0.539, 0.1229], ["S", "4e", 0.0972, 0.1156, 0.8424], ["S", "4e", 0.2138, 0.2475, 0.0738], ["S", "4e", 0.2456, 0.6774, 0.3407], ["S", "4e", 0.2883, 0.5613, 0.5746], ["S", "4e", 0.4139, 0.1415, 0.2609], ["S", "4e", 0.4199, 0.6358, 0.0308], ["S", "4e", 0.4365, 0.6293, 0.7738]]}}, "measured": ["The calculation began from the structure of COD 7044187 (Wu et al., Dalton Trans., 2017, doi:10.1039/C7DT03125D)."], "notes_on_the_results": {"notes": ["Relaxed Na₆Si₃OS₈: space group P2_1/c, 72 atoms in the primitive cell, 24.11 Å³ per atom, 1.89 g/cm³", "Neighbours: Na1 has 4 S at 2.82 to 2.95 Å [NaS₄, with angles of 92 to 146°]. Na2 has 5 S at 2.89 to 3.34 Å [1 more S at 3.63 Å]. Na3 has 1 O at 2.61 Å and 4 S at 2.84 to 2.98 Å. Na4 and Na6 have 5 S at 2.90 to 3.04 Å [NaS₅ square pyramid]. Na5 has 6 S at 2.81 to 3.02 Å [NaS₆ octahedron, angles 70 to 105°]. Si1 and Si2 have 1 O at 1.66 to 1.67 Å and 3 S at 2.10 to 2.24 Å [SiOS₃ tetrahedron, angles 104 to 118°]. Si3 has 4 S at 2.11 to 2.22 Å [SiS₄ tetrahedron, angles 106 to 116°]. O has 2 Si at 1.66 and 1.67 Å (154° apart) and 1 Na at 2.61 Å. S1 and S4 have 1 Si at 2.13 Å and 5 Na at 2.87 to 3.10 Å. S2 has 1 Si at 2.11 Å and 3 Na (1 at 2.81, 1 at 2.86 and 1 at 2.90 Å). S3, S5 and S7 have 1 Si at 2.10 to 2.11 Å and 4 Na at 2.82 to 3.04 Å. S6 and S8 have 2 Si at 2.19 to 2.24 Å (107° apart) and 2 Na at 2.84 to 3.34 Å. The shortest Si–Si distance is 3.25 Å, Na–Si 3.29 Å and Na–Na 3.64 Å.", "Formation energy: −1.272 eV per atom, from bcc Na (space group Im-3m), Si (space group Fd-3m), O₂ molecules and orthorhombic S₈ (space group Fddd).", "Magnetism: no moments survive from a start with parallel spins.", "Band gap (BLYP): 3.13 eV, indirect, from the zone-boundary point k = (0.5, 0, 0) to Γ. The least direct gap is 3.23 eV, at Γ. Here k is in the reciprocal axes of the conventional cell."]}, "run_times": {"this_calculation": ["The learned potential PET-MAD, first guess at the structure, which DFT may not use (72 atoms): 26 s on 4 vCPUs (AMD EPYC).", "BLYP single point, 2 runs (72 atoms): 31 s (8 k-points, spin-polarised) and 42 s (24 k-points) on 16 vCPUs.", "BLYP relaxation (72 atoms, 8 k-points, 10 steps): 58 s on 16 vCPUs (Intel Xeon).", "BLYP single point with band energies, 2 runs (72 atoms, 6 k-points): 36 s (bands at 28 k-points) and 2.8 min (bands at 73 k-points) on 16 vCPUs (AMD EPYC).", "Together these used 92 vCPU-minutes."]}}